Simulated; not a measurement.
{"formula": "C5H9N3O", "space_group": "P2_1/c", "property": "spin–orbit splittings at the band edges", "method": {"name": "r²SCAN with spin–orbit coupling", "program": "dft", "known_error": "In our tests on 11 semiconductors with no atom heavier than tellurium, r²SCAN's split-off energies were typically 5% under the measured ones (in Carrier and Wei, arXiv:cond-mat/0403409), while its gaps are usually too narrow, and its spin splittings have had only one test against measurement (Sakano et al., arXiv:1205.3005)."}, "notes": ["The bands, and so the gap, were made self-consistent with spin–orbit coupling, with no atom moved.", "The crystal has an inversion, which with time reversal keeps every level twofold, so no band's spins are split.", "Coordinates of k are in the reciprocal axes of the conventional cell.", "The remaining notes are on the crystal's structure and ground state.", "In a crystal of molecules, the gap in r²SCAN+rVV10 was typically 35 to 45% narrower than by G₀W₀ in our tests."], "structure": {"cell": {"a": 8.757, "b": 5.334, "c": 14.185, "beta": 120.55}, "sites": [["C", "4e", 0.051, 0.0985, 0.1601], ["C", "4e", 0.0743, 0.2383, 0.591], ["C", "4e", 0.1762, 0.1765, 0.2654], ["C", "4e", 0.3966, 0.5267, 0.3417], ["C", "4e", 0.4183, 0.5742, 0.6172], ["H", "4e", 0.0043, 0.2355, 0.5026], ["H", "4e", 0.0374, 0.0599, 0.8619], ["H", "4e", 0.1449, 0.5581, 0.8652], ["H", "4e", 0.3442, 0.0769, 0.4219], ["H", "4e", 0.3233, 0.0486, 0.0513], ["H", "4e", 0.3296, 0.5826, 0.1001], ["H", "4e", 0.3669, 0.5304, 0.4078], ["H", "4e", 0.3858, 0.7181, 0.3118], ["H", "4e", 0.3873, 0.5661, 0.683], ["O", "4e", 0.4068, 0.6761, 0.0799], ["N", "4e", 0.2013, 0.0702, 0.647], ["N", "4e", 0.2131, 0.0973, 0.3671], ["N", "4e", 0.2608, 0.123, 0.7543]], "relaxed_in": "r²SCAN+rVV10", "starting_structure": "a measured one from the Crystallography Open Database"}, "values": {"r²SCAN_gap_without_the_coupling_eV": 4.54, "r²SCAN_gap_with_the_coupling_eV": 4.54, "valence_top_at": "Γ", "conduction_bottom_at": "near k = (0, 0.16, 0.01)", "valence_spin_splitting_meV": 0, "valence_spin_splitting_coefficient_α_eV_Å": 0, "conduction_spin_splitting_meV": 0, "conduction_spin_splitting_coefficient_α_eV_Å": 0}, "ground_state": {"method": "r²SCAN+rVV10", "program": "dft", "energy_above_hull_meV_per_atom": 201, "magnetic_order": "none"}, "notes_on_the_results": {"notes": ["Without the coupling, neither edge is a threefold level that lies clear of the other bands, so no split-off energy is given.", "The remaining notes are on the crystal's structure and ground state.", "Its volume ends 8% smaller than in the measured structure from which it began. The calculation leaves out thermal and zero-point expansion.", "Another structure of this formula, in space group P2_1/c too, made of separate C₅H₉ON₃ molecules whose atoms are bonded differently, lies 10 meV per atom below the crystal."]}, "run_times": {"this_property": ["r²SCAN single point, 2 runs (72 atoms): 6 s (18 k-points) and 13 s (72 k-points) on 16 vCPUs (AMD EPYC).", "r²SCAN single point with band energies, 3 runs (72 atoms, 18 k-points): from 7 s (bands at 15 k-points) to 22 s (bands at 56 k-points) on 16 vCPUs (AMD EPYC), summing to 36 s.", "r²SCAN+SOC single point with band energies (72 atoms, 18 k-points, with a search for the band edges over many further k-points): 22 s on 16 vCPUs (AMD EPYC).", "Together these used 21 vCPU-minutes."]}}